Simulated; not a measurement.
{"formula": "Mg", "space_group": "P6_3/mmc", "property": "relaxed structure and ground state", "method": {"name": "HSEsol", "program": "dft", "in_general": "The crystal is relaxed with density functional theory in a plane-wave PAW code, using HSEsol, a hybrid of PBEsol with a quarter of exact exchange at short range, with spin. DFT starts from a learned potential's guess (PET-MAD or PET-OMat) where that lies near the starting structure, and from the starting structure too where the guess goes far. A few collinear magnetic orders are tried wherever a moment survives, and the relaxation keeps the starting symmetry unless such an order lowers it. All this is at 0 K, for perfectly ordered crystals, without zero-point energy, spin–orbit coupling, a Hubbard U or long-range dispersion forces. Here r²SCAN relaxes each crystal first and searches its magnetic orders. HSEsol then relaxes it again on a coarser k-mesh, and its energy is corrected to the usual mesh by the change that r²SCAN shows between the two. In HSE06, where we tested it, that leaves an error of about 2 meV per atom in an insulator, and up to 20 in a metal. Where both functionals give a crystal no moments and a gap of over 0.15 eV, and r²SCAN shows that the coarser mesh displaces its structure, that is corrected in the same way.", "caveats": ["HSEsol keeps HSE06's screening length, which HSE06's authors chose partly by its agreement with 13 solids' measured band gaps."]}, "notes": ["HSEsol began from r²SCAN's result, and ran on a coarser k-mesh. Its energy is corrected to the usual mesh by the change that r²SCAN shows between the two, which in a metal leaves it uncertain by 5 to 20 meV per atom."], "structure": {"cell": {"a": 3.197, "c": 5.091}, "sites": [["Mg", "2c", "1/3", "2/3", 0.25]], "relaxed_in": "HSEsol", "starting_structure": "a measured one from the Crystallography Open Database", "before_relaxation": {"space_group": "P6_3/mmc", "cell": {"a": 3.209, "c": 5.21}, "sites": [["Mg", "2c", "1/3", "2/3", 0.25]]}}, "values": {"volume_Å3_per_atom": 22.54, "density_g_per_cm3": 1.79, "formation_energy_eV_per_atom": 0.0, "band_gap_eV": 0.0, "magnetic_order": "none"}, "measured": ["Measured at 298 K: a = 3.209 Å and c = 5.210 Å (Straumanis, Journal of Applied Physics, 1949; COD 9012001). The relaxed volume is 3.0% smaller."], "notes_on_the_results": {"notes": ["Relaxed Mg: space group P6_3/mmc, 2 atoms in the primitive cell, 22.54 Å³ per atom, 1.79 g/cm³", "Neighbours: Mg has 12 Mg (6 at 3.14 and 6 at 3.20 Å) [anticuboctahedron].", "Formation energy: 0.000 eV per atom, from hcp Mg (space group P6_3/mmc).", "Magnetism: no moments.", "r²SCAN had relaxed the crystal to 22.58 Å³ per atom.", "Band gap (HSEsol): none, so it is a metal."]}, "run_times": {"this_calculation": ["r²SCAN single point, 3 runs (2 atoms): from 1 s (1,152 k-points) to 3 s (5,733 k-points) on 4 vCPUs, summing to 7 s.", "r²SCAN relaxation, 2 runs (2 atoms): 9 s (2,560 k-points, 5 steps) and 13 s (5,733 k-points, 4 steps) on 4 vCPUs (Intel Xeon).", "HSEsol relaxation (2 atoms, 1,152 k-points, 4 steps): 36 s on 16 vCPUs (AMD EPYC).", "Together these used 12 vCPU-minutes."]}}